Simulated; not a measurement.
{"formula": "Mn2AuS4", "space_group": "Fd-3m", "property": "plasma frequency and Fermi velocity", "method": {"name": "r²SCAN", "program": "The DFT code and BoltzTraP2 26.3.1", "known_error": "In our tests on 28 metals, its plasma frequencies missed the measured ones by 13% in the median and were mostly too high, most of all in the magnets Fe and FeSn, at 1.7 and 2.6 times the measured."}, "notes": ["BoltzTraP2 interpolated the bands from 35 irreducible k-points. The sums over the Fermi surface are at 300 K, without spin–orbit coupling. The plasma frequency is Drude's, unscreened. All electrons are taken to have one mean free path λ, which isn't calculated. Correlations that make electrons heavier are left out.", "These are the figures of the magnetic order that is given, and can change much with that order.", "The remaining notes are on the crystal's structure and ground state.", "Without a U, r²SCAN can turn an insulating sulfide or selenide with moments into a metal, as r²SCAN did GaV₄S₈ in our tests, though most such metals had no gap in HSE06 either.", "r²SCAN can give a metal moments that are too large, or that the real one lacks, and can choose the wrong order."], "structure": {"origin_choice": 2, "cell": {"a": 10.167}, "sites": [["Mn", "16c", 0, 0, 0], ["Au", "8b", 0.375, 0.375, 0.375], ["S", "32e", 0.2375, 0.2375, 0.2375]], "relaxed_in": "r²SCAN", "starting_structure": "a calculated one from the Alexandria database"}, "values": {"plasma_frequency_eV": 1.88, "rms_fermi_velocity_1e5_m_per_s": 2.44, "resistivity_times_mean_free_path_1e-16_ohm_m2": 38.6, "spin_polarisation_of_current_percent": 100}, "ground_state": {"method": "r²SCAN", "program": "dft", "energy_above_hull_meV_per_atom": 47, "magnetic_order": "ferromagnetic"}, "notes_on_the_results": {"notes": ["The mean plasma frequency is 1.88 eV for the majority spin and 0.09 eV for the minority spin, which add in squares. In these sums the two spins have 0.43 and 0.00 states per eV and atom. With one relaxation time, the current's spin polarisation is 100%, in favour of the majority spin."]}, "run_times": {"this_property": ["r²SCAN single point with band energies, 3 runs (14 atoms, 7×7×7 k-mesh, spin-polarised): from 12 s (bands at 20 k-points) to 61 s (bands at 320 k-points) on 16 vCPUs (AMD EPYC), summing to 85 s.", "BoltzTraP2, band interpolation and Boltzmann transport, 2 runs (14 atoms, 15 bands): 5 s (20 irreducible k-points) and 5 s (35 irreducible k-points) on 4 vCPUs (AMD EPYC).", "Together these used 23 vCPU-minutes."]}}